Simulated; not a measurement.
{"formula": "Ba3Zn2Si2", "space_group": "C2/m", "property": "orbital make-up of the electronic states", "method": {"name": "r²SCAN, with Löwdin's projections of the states", "program": "our DFT code", "known_error": "In our tests on 61 crystals, our DFT code and VASP agreed within 0.05 eV on a centre and 1 point on a share nine times in ten, but another choice of orbitals often changes a share by 10 to 60% of itself, and typically moves a centre by 0.1 eV, or by 0.3 for an early metal's d and 0.7 for a metal's p."}, "notes": ["Our DFT code projects the states on free atoms' orbitals, made orthogonal by Löwdin's method, and our own script averages over energy, so counts and shares are approximate.", "A shell's centre is the mean energy of the middle 80% of its filled states, over all its element's atoms, and its marks are the means around their 10% and 90% points. Its count includes its share of the bonds, so a formally empty shell has one too.", "In our tests against measurement (in arXiv:1505.05245 and arXiv:2007.11150), r²SCAN put the d states of Zn and Cd 1.6 to 3.2 eV too high.", "Energies are from the Fermi level, and states are counted down to −17 eV. A shell may have gaps between its marks, so its centre is a mean and needn't be a level. Weight in a distant band can pull a mark far out, and the centre too.", "Densities of states are of both spins, and are converged to about 5%, except beside narrow peaks and in dips. Those at the Fermi level are averaged over about 0.1 eV, so beside a steep edge they take in its tail.", "The rest of the states lies in shells that aren't named, such as most elements' outer s, or in no orbital, as between the atoms. Most metals' empty p shells aren't projected on, so their neighbours' counts and shares take in part of that weight.", "The empty d shell of Ba is projected on for the shares, and not for the counts.", "The d shell of Ba is wide enough to take in part of the neighbours' states, so its weight at the Fermi level can be too high.", "These states are calculated without spin–orbit coupling, which would split Ba 5p."], "values": {"filled_shells": {"Ba 5p": {"electrons_per_atom": 6.0, "centre_eV": -14.0, "lower_mark_eV": -14.3, "upper_mark_eV": -13.7}, "Zn 3d": {"electrons_per_atom": 10.0, "centre_eV": -7.45, "lower_mark_eV": -7.6, "upper_mark_eV": -7.2}, "Si 3p": {"electrons_per_atom": 3.9, "centre_eV": -1.86, "lower_mark_eV": -5.5, "upper_mark_eV": -0.5}}, "states_at_the_fermi_level_per_eV_per_atom": 0.58, "mean_states_per_eV_per_atom_in_ranges_from_the_fermi_level": {"−1.5 to 0 eV": 0.54, "−0.3 to 0 eV": 0.42, "0 to 0.3 eV": 0.86, "0 to 1.5 eV": 0.65}, "shares_at_the_fermi_level_percent": {"Ba 5d": 54, "Si 3p": 17, "the rest": 29}, "states_at_the_fermi_level_per_eV_per_atom_of_its_element": {"Ba 5d": 0.73, "Zn 3d": 0.007, "Si 3p": 0.35}}, "structure": {"cell": {"a": 12.228, "b": 4.92, "c": 7.719, "beta": 112.86}, "sites": [["Ba", "2a", 0, 0, 0], ["Ba", "4i", 0.1762, 0, 0.6161], ["Zn", "4i", 0.306, 0, 0.0814], ["Si", "4i", 0.4904, 0, 0.6525]], "relaxed_in": "r²SCAN", "starting_structure": "a calculated one from the Alexandria database"}, "ground_state": {"method": "r²SCAN", "program": "our DFT code", "energy_above_hull_meV_per_atom": 76, "magnetic_order": "none"}, "notes_on_the_results": {"notes": ["Within 1.5 eV of the Fermi level the density of states, per eV and atom and averaged over about 0.1 eV, is highest (0.95) at −0.65 eV. It stays above half of that from −0.88 to −0.38 eV. Within 1.5 eV of the Fermi level it is lowest (0.29) at −1.10 eV."]}, "run_times": {"this_property": ["Our DFT code, r²SCAN single point with density of states, 2 runs (7 atoms, 320 k-points, 2,025-point k-mesh for the density of states): 30 to 34 s each on 16 vCPUs (AMD EPYC).", "Of these, the runs added for the analysis of the shells (methods run: r²SCAN) used 9.1 vCPU-minutes.", "Of these, the runs added for the analysis of the Fermi level (methods run: r²SCAN) used 8.0 vCPU-minutes.", "A calculation may also rest on runs that weren't added for it."]}}